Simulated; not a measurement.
{"formula": "AgIr5S8", "space_group": "F-43m", "property": "magnetic moments under pressure", "method": {"name": "r²SCAN, from cells of slightly less and more volume with the shape and atoms relaxed, at 0 K", "program": "dft", "known_error": "In our tests of r²SCAN on three strongly magnetic metals, the net moment's fall with pressure was within 12% of the measured one in two of them, but three times too small in YFe₂, and in 29 crystals whose d ln m/d ln V was 1 or more, another meta-GGA found no magnetic order in half, and typically differed by a factor of two in the rest."}, "notes": ["The values leave out spin–orbit coupling.", "The remaining notes are on the crystal's structure and ground state.", "The magnetic orders were compared without spin–orbit coupling, which is strong on Ir, and can change which is lowest.", "r²SCAN can give a metal moments that are too large, or that the real one lacks, and can choose the wrong order."], "caution": "The crystal's structure or ground state is in some doubt; see the notes after the results.", "values": {"log_moment_slope_with_log_volume": 0.14, "hydrostatic_bulk_modulus_GPa": 133}, "structure": {"cell": {"a": 9.994}, "sites": [["Ag", "4a", 0, 0, 0], ["Ir", "4c", 0.25, 0.25, 0.25], ["Ir", "16e", 0.6263, 0.6263, 0.6263], ["S", "16e", 0.3855, 0.3855, 0.3855], ["S", "16e", 0.8594, 0.8594, 0.8594]], "relaxed_in": "r²SCAN", "starting_structure": "a calculated one from the Alexandria database"}, "ground_state": {"method": "r²SCAN", "program": "dft", "energy_above_hull_meV_per_atom": 104, "magnetic_order": "ferromagnetic"}, "notes_on_the_results": {"notes": ["With 2% less and more volume (steps of 0.02 in ln V), and the shape and atoms relaxed, in the same magnetic order, the pressure changes by +2.80 and −2.51 GPa, which is a bulk modulus of 133 GPa.", "The integral of the spin density's size, which is 0.14 μB per atom, changes by −0.24% when squeezed and by +0.31% when stretched, so d ln m/d ln V is 0.14. The net moment doesn't change.", "The remaining notes are on the crystal's structure and ground state.", "The Ir ions lie on a symmetry axis and, by a rough count from the net moment, may have their d level partly filled. Uniform strains that split it led to no clearly lower state, but no run started from a Jahn–Teller distortion that alternates from ion to ion. So r²SCAN could have missed a gap that needs such a distortion, or an order of the orbitals or charges."]}, "run_times": {"this_property": ["r²SCAN relaxation in a fixed cell, 3 runs (14 atoms, 7×7×7 k-mesh, spin-polarised): from 14 s (2 steps) to 25 s (4 steps) on 16 vCPUs (AMD EPYC), summing to 58 s."]}}